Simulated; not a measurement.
{"formula": "Sc3Ag", "space_group": "Immm", "property": "optical response and colour of a metal", "method": {"name": "r²SCAN", "program": "dft", "known_error": "In our tests on 21 metals, its reflectance near 633 nm missed the measured one by 4 percentage points in the median, but by 19 to 28 in copper, TiN and AuAl₂, and in an earlier test by 38 in VN."}, "notes": ["The spectrum is that of independent particles, without local fields or spin–orbit coupling. The free electrons' damping isn't calculated, but taken as 0.1 eV. The transitions between bands are smeared by 0.1 eV, and their lifetimes, which would smooth peaks and dips, are left out.", "A reflectance is a flat surface's at normal incidence, and the colour is that of its mirror reflection in daylight. They and ε are means over polarisations. The film is free-standing and has that mean ε, and the sunlight is AM1.5G. The sphere is far smaller than the wavelength, and a value for a range is a mean over photon energy.", "r²SCAN puts the filled d bands of Ag too high, so any transitions from them begin too low, in a true metal by some tenths of an eV.", "The lowest plasmon is taken as the first energy at which ε₁ rises through zero with an ε₂ under 2, or under 5 if that zero is sharp. The strongest peak of energy loss can lie far higher. Over 8 eV ε₁ often grazes zero, so the plasmon can be many eV wide, and another zero could have counted. Its energy hasn't been tested against measurement."], "structure": {"cell": {"a": 3.502, "b": 4.907, "c": 10.358}, "sites": [["Sc", "2a", 0, 0, 0], ["Sc", "4j", 0.5, 0, 0.28], ["Ag", "2c", 0.5, 0.5, 0]], "relaxed_in": "r²SCAN", "starting_structure": "a calculated one from the Alexandria database"}, "values": {"unscreened_plasma_energy_of_free_electrons_eV": 3.09, "least_unscreened_plasma_energy_over_polarisations_eV": 2.5, "polarisation_of_plasmon_and_onset": "along a", "lowest_plasmon_eV": 12.13, "interband_onset_eV": null, "reflectance_percent": {"450 nm": 45, "550 nm": 52, "633 nm": 51, "650 nm": 50}, "permittivity_at_633_nm": {"ε1": -1.5, "ε2": 15}, "interband_ε2": {"0.5 eV": 72, "0.75 eV": 46, "1 eV": 29, "1.25 eV": 22, "1.5 eV": 18, "2 eV": 15, "3 eV": 9.0, "5 eV": 3.5}, "plasmonic_quality_−ε1/ε2_at_633_nm": 0.1, "colour_CIELAB": {"L*": 77, "a*": -2, "b*": 6, "C*": 6}, "sunlight_absorbed_by_an_opaque_piece_percent": 43, "daylight_through_a_10_nm_film_percent": 33, "width_of_hyperbolic_range_eV": 0.0, "absorption_of_a_small_sphere_in_water_um2_per_um3": {"400 to 700 nm": 24, "700 to 1350 nm": 7.3}, "mean_interband_ε2_from_800_to_2500_nm": 35}, "ground_state": {"method": "r²SCAN", "program": "dft", "energy_above_hull_meV_per_atom": 49, "magnetic_order": "none"}, "notes_on_the_results": {"notes": ["The free electrons' plasma energy is 3.09 eV (3.7 along a, 2.5 along b and 3.0 along c). The plasmon is given for light polarised along a, where the crystal conducts best. That polarisation's ε₁ first rises through zero at 3.47 eV, but with an ε₂ of 6.4 that is too damped to count as a plasmon. The lowest zero that is sharp, or has little loss, is the plasmon at 12.13 eV. By axis, the lowest plasmons are: none under 8 eV (a zero at 3.47 eV is too damped) along a, 5.05 eV (a zero at 0.28 eV is too damped) along b and none under 8 eV (a zero at 3.52 eV is too damped) along c.", "Up to 8 eV, the mean ε₂ of the transitions between bands has local peaks of 6.7 at 5.6 eV and 6.9 at 6.9 eV. For light polarised along a, the ε₂ of the transitions between bands is already over 1 at 0.3 eV, the lowest energy that is looked at, so no onset is given. A clear window, in which it stays under 1 just above the plasmon, is looked for only where the plasmon lies under 5 eV.", "At 633 nm, depending on the polarisation, it reflects 52% along a, 52% along b and 49% along c, a contrast of 3 points.", "Between 0.5 and 5 eV, a small sphere of it in water absorbs with its most prominent peak at 4.52 eV, where its cross-section for each volume is 79 μm² per μm³ and ε is −1.6 + 4.8i for the polarisation that absorbs most. The sphere's plasmon needs ε₁ near −3.5 and a small ε₂.", "From 5.59 eV to 6.91 eV, ε₁ is negative for one polarisation and positive for another, and that is the widest of several such stretches. But to count as hyperbolic it has to be larger in size than ε₂ in both, and no such range is 0.05 eV wide. Within that stretch it comes nearest at 6.52 eV, where ε is −1.3 + 3.8i along a, −0.72 + 4.7i along b and 1.6 + 4.9i along c.", "The remaining notes are on the crystal's structure and ground state.", "Another structure of this formula, one from Alexandria in space group Imma, lies 32 meV per atom below the crystal."]}, "run_times": {"this_property": ["r²SCAN single point with independent-particle optics (4 atoms, 648 k-points, 324-point k-mesh for the optics, 68 bands, k·p interpolation between the k-points): 35 s on 4 vCPUs (AMD EPYC)."]}}